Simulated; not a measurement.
{"formula": "ZnS", "space_group": "F-43m", "property": "the elastic constants, and the bulk, shear and Young's moduli", "method": {"name": "small strains, starting from the crystal as relaxed in r²SCAN", "program": "our DFT code", "run_in": "r²SCAN", "as_run": ["Our DFT code strained the relaxed crystal, in r²SCAN."], "in_general": "The cell is strained slightly along each independent direction, its atoms are relaxed, and the elastic constants are read from the stresses, in the ground state's own method and magnetic order. The moduli are Hill's means for a dense polycrystal at 0 K. They say how a perfect crystal gives at first, and nothing of when it yields or breaks. Our DFT code, VASP or ABINIT gives the forces and stresses, and our own scripts fit the constants to them. Outside our DFT code they also relax the atoms, and they correct VASP's stress for its cutoff."}, "notes": ["Our DFT code strained the relaxed crystal, in r²SCAN."], "values": {"bulk_modulus_in_GPa": 79, "shear_modulus_in_GPa": 36, "Young's_modulus_in_GPa": 93}, "structure": {"cell": {"a": 5.39}, "sites": [["Zn", "4a", 0, 0, 0], ["S", "4c", 0.25, 0.25, 0.25]], "relaxed_in": "r²SCAN", "starting_structure": "a measured one from the Crystallography Open Database"}, "notes_on_the_results": {"notes": ["Elastic constants in GPa (atoms relaxed under strains of about 1%): C₁₁ = 107, C₁₂ = 64.1, C₄₄ = 50.1.", "A polycrystal, by Hill's mean: bulk modulus 78.5 GPa, shear modulus 35.8 GPa, Young's modulus 93.1 GPa, Poisson's ratio 0.30."]}, "run_times": {"this_calculation": ["Our DFT code, r²SCAN relaxation in a fixed cell for the elastic constants, 2 runs (2 atoms, 432 k-points, 3 steps): 7 to 14 s each on 4 vCPUs (Intel Xeon)."]}}